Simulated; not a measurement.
{"formula": "Ba4SrCa4", "space_group": "I4/mmm", "property": "magnetic moments under pressure", "method": {"name": "r²SCAN, from cells of slightly less and more volume with the shape and atoms relaxed, at 0 K", "program": "dft", "known_error": "In our tests of r²SCAN on three strongly magnetic metals, the net moment's fall with pressure was within 12% of the measured one in two of them, but three times too small in YFe₂, and in 29 crystals whose d ln m/d ln V was 1 or more, another meta-GGA found no magnetic order in half, and typically differed by a factor of two in the rest."}, "caution": "The crystal's structure or ground state is in some doubt; see the notes after the results.", "structure": {"cell": {"a": 12.674, "c": 6.176}, "sites": [["Ba", "8i", 0.3244, 0, 0], ["Sr", "2a", 0, 0, 0], ["Ca", "8h", 0.339, 0.339, 0]], "relaxed_in": "r²SCAN", "starting_structure": "a calculated one from the Alexandria database"}, "values": {"log_moment_slope_with_log_volume": 0.5, "hydrostatic_bulk_modulus_GPa": 11.1}, "ground_state": {"method": "r²SCAN", "program": "dft", "energy_above_hull_meV_per_atom": 45, "magnetic_order": "antiferromagnetic"}, "notes_on_the_results": {"notes": ["With 2% less and more volume (steps of 0.02 in ln V), and the shape and atoms relaxed, in the same magnetic order, the pressure changes by +0.23 and −0.22 GPa, which is a bulk modulus of 11.1 GPa. Each 1% of volume changes a by 0.37% and c by 0.26%.", "The integral of the spin density's size, which is 0.56 μB per atom, changes by −1.03% when squeezed and by +0.98% when stretched, so d ln m/d ln V is 0.50.", "The remaining notes are on the crystal's structure and ground state.", "Only some starts reach its moments, and DFT often gives such a metal moments that the real one lacks, so this one's may not be real.", "In its magnetic order, a distortion strains the crystal by up to 0.3% and shifts atoms by up to 0.01 Å, which is averaged out in the structure that is given."]}, "run_times": {"this_property": ["r²SCAN relaxation in a fixed cell, 9 runs (18 atoms, 100 k-points, spin-polarised): from 2.2 min (1 step) to 5.7 min (2 steps) on 16 vCPUs, summing to 28 min."]}}